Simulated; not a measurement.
{"formula": "Sc2Ni9Sn", "space_group": "P4/mmm", "property": "magnetic ground state among collinear orders", "method": {"name": "r²SCAN", "program": "dft", "known_error": "On metals of V to Ni other than oxides and halides in our tests, it told rightly whether a magnet has a net moment or is an antiferromagnet in 82 of 96, made strong magnets' net moments 14% too large on average, and gave moments to 13 of 22 that have no magnetic order. Its competing phases and elements may have used any of our builds. Put on one zero, their energies agreed within 0.13 meV per atom in nine of ten, but about one magnetic run in fifty ended in another state."}, "notes": ["The moments are spins alone, and a site's is that within a sphere whose radius is about 0.4 of its atom's shortest bond.", "A label such as Ni1 counts that element's sites, in the structure's order.", "The values with spin–orbit coupling rest on a further run, with no atom moved and the spins started along c. All the others leave it out.", "Moments that are too large can reverse the polarisation's sign, as they do in iron.", "In our tests r²SCAN made most magnetic metals' net moments too large, a few by over half. A weak moment can be several times too large, and even a large one may not be real."], "caution": "Some of these results are doubtful; see the notes after them.", "structure": {"cell": {"a": 3.688, "c": 10.982}, "sites": [["Sc", "2g", 0, 0, 0.3341], ["Ni", "1c", 0.5, 0.5, 0], ["Ni", "2e", 0, 0.5, 0.5], ["Ni", "2h", 0.5, 0.5, 0.3314], ["Ni", "4i", 0, 0.5, 0.1667], ["Sn", "1a", 0, 0, 0]], "relaxed_in": "r²SCAN", "starting_structure": "a calculated one from the Alexandria database"}, "values": {"magnetic_order": "ferromagnetic", "kind_of_order_is_decided_in_this_method": false, "net_moment_μB_per_formula_unit": 1.37, "magnetisation_T": 0.11, "site_moments_μB": {"Sc": -0.07, "Ni1": 0.09, "Ni2": 0.27, "Ni3": 0.27, "Ni4": 0.19}, "spin_polarisation_at_fermi_level_percent": -77, "with_spin_orbit": {"sizes_of_spin_moments_μB": {"Ni": {"from": 0.09, "to": 0.26}}, "net_spin_moment_μB_per_formula_unit": 1.32}, "without_it_on_the_same_k_points": {"sizes_of_spin_moments_μB": {"Ni": {"from": 0.09, "to": 0.27}}, "net_spin_moment_μB_per_formula_unit": 1.32}, "list_of_orders": [{"order": "parallel spins", "energy_meV_per_magnetic_atom": 0}, {"order": "spins opposed in all of the Ni4–Ni4 pairs at 3.66 Å", "energy_meV_per_magnetic_atom": 0.1}, {"order": "no moments", "energy_meV_per_magnetic_atom": 11.2}]}, "ground_state": {"method": "r²SCAN", "program": "dft", "energy_above_hull_meV_per_atom": 41}, "notes_on_the_results": {"notes": ["By their coarse meshes of k-points, the list's energies can be several meV off.", "The polarisation is averaged over about 0.1 eV, and is negative since it favours the minority spin.", "The magnetic order is undecided, since the lowest states are too close to rank with confidence. One of them has opposed spins and no net moment, and the values are for another. DFT often gives a metal weak moments that the real one lacks, so this one's may not be real.", "This is the lowest state found from eight collinear starts. The list's distances and energies, per magnetic atom, are from rougher runs with fewer k-points, on the structure relaxed from parallel spins. With the full k-points, and relaxed only where that promised a gain, the best other state lies 0.2 meV per magnetic atom higher. The atoms that count as magnetic here are 8/9 of the Ni."]}}